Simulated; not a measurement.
{"film": "silicon-rich hydrogenated amorphous silicon nitride (SiN:H) with 13% H", "guest": "Ti", "charge": "+1", "method": "Plane-wave PAW DFT in our DFT code, at Γ, in fixed periodic cells with one added atom of the guest. Many starts were proposed by a learned potential, and r²SCAN found every structure here, with a cutoff of 330 eV, coarse grids and a held total spin. Energies are single points at those structures, with a free spin and the program's search for lower electronic states, in r²SCAN, r²SCAN+rVV10 and PBEsol at 570 eV, and in HSE06 and DD-PBE0 at 510 eV. (The cutoffs are smooth, and the program's warnings quote their upper ends, 10% higher.) Another method may prefer another site, spin or path than r²SCAN's. DD-PBE0 is PBE0 with 1/ε∞ of exact exchange, here 0.25. A full shell with a wide gap was tested for a magnetic state only in r²SCAN. There is no spin–orbit coupling, and no thermal or zero-point term. A cell's highest filled and lowest empty Kohn–Sham levels are given where they lie at the guest, shifted for its images, which can put them outside the gap.", "cells": "The film is modelled by 5 periodic cells, with no surface, which were chosen from 12 for a low energy and a wide gap. Each was built from chosen groups, with no dangling bond, by Wooten, Winer and Weaire's bond switching on our own rough springs, at a chosen 2.6 g/cm³, so its chemistry is assumed, and a deposited film has more defects. The learned potential PET-MAD-S 1.6 then relaxed each, with or without a brief anneal, and kept whichever of 50 or more local disturbances lowered it, and r²SCAN+rVV10 relaxed it to zero stress. This record uses 2 of them.", "check_against_measurements": "This film and charge haven't been checked. In the method's main check, which it missed, singly charged ions' barriers in SiO₂ and As₂Se₃ were about a quarter too low. Six looser comparisons were from 56% too low to 31% too high, and four disputed or doubtful measurements were missed by factors of 2 to 9.", "known_errors": "Cells' barriers scatter by a median 21% of their mean. A missed chain leaves a barrier too high, and a missed site too low. Searched twice as hard from another seed, 11 barriers under 2.8 eV moved by a mean of 7% (37% at worst). Higher ones are usually too high: 11 moved by a mean of 12% (39% at worst), mostly downwards. The RPA, at r²SCAN's structures, differed from 113 full shells' barriers by a mean of 4%, and VASP's r²SCAN from 14 barriers by 1%. In cells four times as large, 9 barriers at charge +1 moved by a mean of 1.4%, and 3 other saddles weren't found again. Real films have rarer and deeper traps, and other defects, than a few small cells do.", "film_alone": {"atoms_in_a_cell": {"Si": 52, "N": 56, "H": 16}, "density_g_per_cm3": 2.63, "r²SCAN_permittivity_at_Γ_as_a_median_of_three_cells": {"static": 7.06, "optical": 4.07}, "gap_at_Γ_eV": {"r²SCAN": 2.62, "r²SCAN+rVV10": 2.59, "PBEsol": 2.21, "HSE06": 3.29, "DD-PBE0": 4.03}, "flaws_summed_over_these_cells": {"Si with 3 bonds": 2}}, "definitions": "A cell's barrier is the highest top on the lowest chain of hops found that takes the guest from its lowest site to a site at least 10 Å away, and counts from the lowest site. The search, in r²SCAN, pulled the guest from the low sites in many directions, ran elastic bands between some of them, converged the saddles that mattered, and relaxed to both sides of each. The other methods were run only at the first site and r²SCAN's one or two highest tops, so they can miss their own highest. It's that atom's own barrier, with no field and no other defect. The charge is the whole cell's, and the barrier has no correction for its images. The film's strain energy is that of its atoms as they stand, with the guest taken away, over the untouched film. Its lasting change compares the last site with the first, each emptied and relaxed. Two of the film's atoms count as bonded up to 0.33 Å over their covalent radii's sum, unless both are Si, Ge, B or P and they share two or more N, O or C neighbours. A bond is listed as broken or made only if their distance also changes by over 0.5 Å, and a metal's contacts with metals, Si or Ge aren't listed.", "this_charge's_mean_energy_over_the_stablest_at_mid-gap_eV": {"r²SCAN": 0.42, "HSE06": 0.21}, "mean_barrier_eV": {"r²SCAN": 3.06, "r²SCAN+rVV10": 3.1, "PBEsol": 2.91, "HSE06": 3.04, "DD-PBE0": 3.05}, "methods_spread_percent_of_r²SCAN's": 6, "methods_agree_on_the_cells'_order": true, "rates": {"about": "log₁₀ of the rate a second of such a move, from each method's mean barrier, with an assumed prefactor of 10¹³ a second, no field, and the film and the charge unchanged. An error of 0.2 eV is 1.5 powers of ten at 400 °C.", "100 °C": {"r²SCAN": -28.3, "r²SCAN+rVV10": -28.9, "PBEsol": -26.3, "HSE06": -28.1, "DD-PBE0": -28.2, "r²SCAN's_slowest_and_fastest_cells": [-32.2, -24.5]}, "400 °C": {"r²SCAN": -9.9, "r²SCAN+rVV10": -10.2, "PBEsol": -8.8, "HSE06": -9.8, "DD-PBE0": -9.8, "r²SCAN's_slowest_and_fastest_cells": [-12.0, -7.8]}}, "by_cell": {"cell 1": {"search": "8 paths that a learned potential proposed, 240 pulls (59 of them drawing together atoms of the film that had lost a bond) and 18 bands met 180 sites and 28 converged saddles, in 13,082 force calls, of which the last 7,379 gained little or nothing.", "barrier_eV": {"r²SCAN": 3.34, "r²SCAN+rVV10": 3.38, "PBEsol": 3.1, "HSE06": 3.33, "DD-PBE0": 3.34}, "r²SCAN": {"lowest_site": {"film's_bonds_changed": {"broken": {"Si–N": 2}, "made": {"Si–Si": 1}}, "neighbours_Å": "N 1.95, N 1.96, H 2.19, N 2.21, N 2.38, N 2.54", "cell's_moment_μB": 1.0, "guest's_Hirshfeld_moment_μB": 0.82, "highest_filled_level": {"over_the_film's_valence_edge_eV": -0.03, "share_on_the_guest": 0.67}, "lowest_empty_level": {"over_the_film's_valence_edge_eV": 1.28, "share_on_the_guest": 0.62}, "film's_strain_energy_eV": 5.96, "atoms_within_3.6_Å_of_the_guest_xyz": "N -0.61 0.49 1.78; N -0.85 1.53 -0.89; H 1.81 0.89 0.87; N 1.70 -1.31 -0.56; N -1.09 -1.92 0.87; N -1.54 -0.74 -1.88; H 2.54 -0.77 -0.33; Si -1.72 -0.75 2.05; Si -1.98 -1.95 -0.67; Si -2.26 0.87 -1.61; Si 1.78 2.39 0.78; Si -1.10 2.11 2.01; Si 0.02 2.73 -1.69; N 1.60 2.74 -0.91; N 0.43 2.91 1.66; Si 1.72 -2.92 0.32; Si 1.80 -1.73 -2.32"}, "highest_top": {"distance_from_the_lowest_site_Å": 7.3, "film's_bonds_changed_since_then": {"broken": {"Si–Si": 1, "Si–N": 2}, "made": {"Si–N": 2, "Si–Si": 1}}, "neighbours_Å": "N 1.83, N 1.87, N 2.11, N 2.33", "cell's_moment_μB": 1.0, "guest's_Hirshfeld_moment_μB": 0.76, "highest_filled_level": {"over_the_film's_valence_edge_eV": -0.08, "share_on_the_guest": 0.63}, "lowest_empty_level": {"over_the_film's_valence_edge_eV": 1.51, "share_on_the_guest": 0.53}, "film's_strain_energy_eV": 6.78, "atoms_within_3.6_Å_of_the_guest_xyz": "N -0.16 1.75 -0.52; N 0.54 -0.87 1.57; N -0.72 -1.91 -0.54; N 0.56 -0.32 -2.23; Si 0.77 -2.30 0.44; Si 0.62 1.50 -1.97; Si -0.87 -0.34 2.44; Si -0.75 -1.51 -2.25; Si -2.31 -1.70 0.22; N 2.11 -1.93 -0.69; Si 0.31 2.88 0.64; N -2.32 -1.10 1.80; Si -0.97 2.06 2.33; H 3.22 0.63 0.15; Si 2.04 -1.25 -2.37; N 2.01 2.69 0.96; N -2.18 -0.76 -2.65; N 2.26 1.96 -1.86; Si -3.26 -0.27 -1.42"}, "hops": [{"top_eV": 2.84, "top_is": "the highest point of a pull or a band, as no saddle converged", "neighbours_at_the_top_Å": "H 1.71, H 2.07, N 2.29, N 2.43", "next_site_eV": 1.43, "neighbours_there_Å": "H 1.71, H 2.14, N 2.26, N 2.28", "guest_moves_Å": 4.1, "film's_largest_move_Å": 1.3, "lesser_sites_passed": 1}, {"top_eV": 1.96, "neighbours_at_the_top_Å": "H 1.72, H 1.95, N 2.23, N 2.80", "next_site_eV": 1.36, "neighbours_there_Å": "H 1.90, H 1.92, N 2.21, N 2.38, Si 2.39, N 2.44, N 2.78", "guest_moves_Å": 1.7, "film's_largest_move_Å": 1.2, "lesser_sites_passed": 2}, {"top_eV": 1.75, "neighbours_at_the_top_Å": "H 1.83, N 2.23, N 2.25, N 2.44, Si 2.52, N 2.73", "next_site_eV": 0.71, "neighbours_there_Å": "N 2.12, N 2.29, N 2.35, N 2.42, Si 2.49, Si 2.62", "guest_moves_Å": 3.4, "film's_largest_move_Å": 0.3, "lesser_sites_passed": 5}, {"top_eV": 1.9, "neighbours_at_the_top_Å": "N 1.99, N 2.15, Si 2.39, N 2.44, N 2.55, Si 2.56, Si 2.71", "next_site_eV": 1.52, "neighbours_there_Å": "N 1.93, N 2.15, N 2.28, N 2.41, Si 2.58, Si 2.62", "guest_moves_Å": 0.1, "film's_largest_move_Å": 1.7, "lesser_sites_passed": 2}, {"top_eV": 3.34, "neighbours_at_the_top_Å": "N 1.83, N 1.87, N 2.11, N 2.33", "next_site_eV": 1.19, "neighbours_there_Å": "N 1.85, H 1.93, N 2.03, H 2.34, N 2.37, N 2.41", "guest_moves_Å": 3.8, "film's_largest_move_Å": 1.6, "lesser_sites_passed": 1}, {"top_eV": 2.22, "neighbours_at_the_top_Å": "N 1.98, N 2.01, H 2.08, H 2.12, Si 2.60, N 2.65", "next_site_eV": 1.49, "neighbours_there_Å": "N 1.95, H 2.09, H 2.13, H 2.25, N 2.33, Si 2.52", "guest_moves_Å": 2.6, "film's_largest_move_Å": 1.8, "lesser_sites_passed": 2}], "film's_bonds_changed_at_the_end": {"broken": {"Si–Si": 1, "Si–N": 1}, "made": {"Si–N": 2}}, "lasting_change_in_the_film_eV": 0.0}}, "cell 2": {"search": "12 paths that a learned potential proposed, 355 pulls (86 of them drawing together atoms of the film that had lost a bond) and 13 bands met 190 sites and 40 converged saddles, in 15,814 force calls, of which the last 7,592 gained little or nothing.", "barrier_eV": {"r²SCAN": 2.78, "r²SCAN+rVV10": 2.83, "PBEsol": 2.71, "HSE06": 2.76, "DD-PBE0": 2.76}, "r²SCAN": {"lowest_site": {"film's_bonds_changed": {"broken": {"Si–N": 1, "Si–H": 1}, "made": {"Si–Si": 1}}, "neighbours_Å": "H 1.75, N 2.05, N 2.23, N 2.31, N 2.35, Si 2.43, N 2.46, H 2.47, N 2.56", "cell's_moment_μB": 1.0, "guest's_Hirshfeld_moment_μB": 0.84, "highest_filled_level": {"over_the_film's_valence_edge_eV": 0.11, "share_on_the_guest": 0.67}, "lowest_empty_level": {"over_the_film's_valence_edge_eV": 1.42, "share_on_the_guest": 0.53}, "film's_strain_energy_eV": 5.22, "atoms_within_3.6_Å_of_the_guest_xyz": "H -0.82 1.43 0.61; N -0.58 -1.88 -0.56; N 1.38 1.70 -0.41; N 1.60 -1.32 1.01; N 0.06 0.33 -2.33; Si -0.08 -2.18 1.06; N -1.00 -0.99 2.02; H -2.18 0.43 -1.07; N 0.91 0.94 2.20; Si 0.76 2.38 1.10; Si 0.79 1.88 -2.03; Si -1.69 0.21 -2.47; Si 2.37 -0.05 2.03; Si -0.35 0.21 3.19; Si 2.61 -2.05 -0.24; Si -0.81 -2.57 -2.14; Si 3.19 1.54 -0.36"}, "highest_top": {"distance_from_the_lowest_site_Å": 10.2, "film's_bonds_changed_since_then": {"broken": {"Si–Si": 1}, "made": {"Si–N": 1, "Si–H": 1}}, "neighbours_Å": "H 1.88, N 2.10, Si 2.20, N 2.27, Si 2.54", "cell's_moment_μB": 1.0, "guest's_Hirshfeld_moment_μB": 0.71, "highest_filled_level": {"over_the_film's_valence_edge_eV": 0.11, "share_on_the_guest": 0.62}, "lowest_empty_level": {"over_the_film's_valence_edge_eV": 1.24, "share_on_the_guest": 0.64}, "film's_strain_energy_eV": 2.3, "atoms_within_3.6_Å_of_the_guest_xyz": "H -1.74 0.68 -0.16; N 0.30 2.05 -0.36; Si 0.72 -1.23 -1.68; N -0.78 -0.19 -2.13; Si -1.41 2.02 0.44; Si -0.71 -2.26 0.91; H -2.32 -1.33 -0.35; N 2.50 -0.78 -1.04; N -1.26 1.53 2.07; Si -2.37 -0.87 -1.73; Si -1.46 -0.10 2.73; N -2.11 -1.40 1.80; Si 1.79 2.57 0.66; Si 0.78 2.39 -2.12; N 0.11 -0.48 3.40; Si 3.14 0.78 -1.38; N 2.04 1.82 2.22; N 2.03 1.24 -2.60"}, "hops": [{"top_eV": 0.98, "neighbours_at_the_top_Å": "H 1.72, H 1.84, N 1.98, N 2.17, N 2.69", "next_site_eV": 0.12, "neighbours_there_Å": "H 1.73, H 1.87, N 1.93, H 1.93, N 2.16", "guest_moves_Å": 2.0, "film's_largest_move_Å": 0.6}, {"top_eV": 1.99, "neighbours_at_the_top_Å": "H 1.82, N 1.82, H 1.91, H 1.93, N 2.32", "next_site_eV": 1.25, "neighbours_there_Å": "H 1.80, H 1.90, H 1.99, N 2.04, N 2.40", "guest_moves_Å": 1.5, "film's_largest_move_Å": 1.1, "lesser_sites_passed": 2}, {"top_eV": 1.84, "top_is": "the highest point of a pull or a band, as no saddle converged", "neighbours_at_the_top_Å": "H 1.86, H 1.88, H 1.98, H 2.07, N 2.37, N 2.42, Si 2.74", "next_site_eV": 0.52, "neighbours_there_Å": "H 1.88, H 1.96, H 2.03, N 2.03, H 2.09, Si 2.38, N 2.49", "guest_moves_Å": 1.1, "film's_largest_move_Å": 1.5, "lesser_sites_passed": 1}, {"top_eV": 2.36, "neighbours_at_the_top_Å": "H 1.77, H 1.85, N 2.77, N 2.83", "next_site_eV": 1.65, "neighbours_there_Å": "H 1.75, H 1.88, N 2.32, N 2.37, Si 2.50", "guest_moves_Å": 4.0, "film's_largest_move_Å": 1.6, "lesser_sites_passed": 4}, {"top_eV": 2.34, "neighbours_at_the_top_Å": "N 2.34, N 2.46, Si 2.59, N 2.62, Si 2.64, N 2.69, Si 2.75, N 2.79, N 2.84", "next_site_eV": 0.59, "neighbours_there_Å": "N 1.96, N 2.27, Si 2.40, Si 2.58, N 2.68, Si 2.86", "guest_moves_Å": 7.3, "film's_largest_move_Å": 1.5, "lesser_sites_passed": 7}, {"top_eV": 2.78, "neighbours_at_the_top_Å": "H 1.88, N 2.10, Si 2.20, N 2.27, Si 2.54", "next_site_eV": 1.88, "neighbours_there_Å": "H 1.75, H 1.92, N 2.06, Si 2.32, N 2.35, N 2.42, Si 2.43", "guest_moves_Å": 2.5, "film's_largest_move_Å": 0.7, "lesser_sites_passed": 1}], "film's_bonds_changed_at_the_end": {"broken": {"Si–Si": 1, "Si–N": 1}, "made": {"Si–N": 1, "Si–H": 1}}, "lasting_change_in_the_film_eV": -2.21}}}, "run_times": ["further relaxations at one charge, in r²SCAN at the searches' cutoff, in our DFT code, 2 runs (125 atoms): 154 to 157 s each on one H100.", "a stretch of the search for hops, in r²SCAN at the searches' cutoff, in our DFT code, 4 runs (125 atoms): 901 to 2,763 s each on one H100.", "searches for saddles and their ends with a learned potential, and not DFT, 4 runs (125 atoms): 591 to 807 s each on one shared H100.", "saddles from proposed paths, in r²SCAN at the searches' cutoff, in our DFT code, 2 runs (125 atoms): 577 to 691 s each on one H100.", "bands that could complete a lower chain, in r²SCAN at the searches' cutoff, in our DFT code, 2 runs (125 atoms): 73 to 143 s each on one H100.", "single points in r²SCAN, with the search for lower states, in our DFT code, 7 runs (124 to 125 atoms): 50 to 736 s each on 8 vCPUs (AMD EPYC 9755).", "single points in r²SCAN, then r²SCAN+rVV10, then PBEsol, with the search for lower states, in our DFT code, 4 runs (125 atoms): 170 to 433 s each on 8 vCPUs (AMD EPYC 9755).", "single points in HSE06, then DD-PBE0, with the search for lower states, in our DFT code, 4 runs (125 atoms): 25 to 44 s each on one H100.", "relaxations of the film with the guest taken out, in r²SCAN at the searches' cutoff, in our DFT code, 2 runs (124 atoms): 235 to 279 s each on 4 vCPUs (AMD EPYC 9755)."]}